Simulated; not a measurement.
{"formula": "Ba2CaNpS6", "space_group": "P2_1/c", "property": "electric field gradients and quadrupole couplings", "method": {"name": "r²SCAN+rVV10", "program": "dft", "known_error": "In our tests on 74 crystals, none a known magnet or with a U, 83 quadrupole couplings lay typically 10% from the measured ones, but small ones can be far off, and in four salts with nearly degenerate d orbitals Fe's Mössbauer splittings were mostly 1.6 to 3 times too large."}, "notes": ["The gradients are for atoms at rest. Vzz is the tensor's principal value of largest size. A coupling is the size of eQVzz/h, for the isotope's tabulated quadrupole moment Q (Stone, IAEA, INDC(NDS)-0833, 2021). A site's number counts its element's sites in the structure's order.", "Spin–orbit coupling is left out, which can move the gradients at and beside Np. In our tests it moved some heavy elements' by next to nothing, and Bi's in Bi₂Se₃ by over half.", "The gradients are those of the magnetic state, whose order, uneven filling of the orbitals or slight distortion can give a site a gradient or an asymmetry that the structure's symmetry forbids. Where it makes a site's atoms differ, the largest is given. An NQR line leaves out the hyperfine field of that order, which would split it.", "The remaining notes are on the crystal's structure and ground state.", "A partly filled 5f shell has several states in r²SCAN, and a calculation can end in one that is up to 0.1 eV per atom above the lowest, with another gap and another ranking of the magnetic orders.", "The ground state's moments on neptunium are the spins alone, without the orbital moments that spin–orbit coupling brings. The real moments on neptunium, and their order, may be quite different, or they may vanish.", "r²SCAN puts the filled 5f levels of neptunium too high and the empty ones too low, so the real gap may be much wider than r²SCAN's.", "r²SCAN+rVV10 can choose the wrong magnetic order, or give one to a crystal that really has none."], "values": {"sites": {"Ba": {"Vzz_1e21_V_per_m2": -4.27, "asymmetry": 0.44, "isotope": "137Ba", "quadrupole_coupling_size_MHz": 24.4, "highest_NQR_line_MHz": 12.6}, "Ca": {"Vzz_1e21_V_per_m2": 0.44, "asymmetry": 0.54, "isotope": "43Ca", "quadrupole_coupling_size_MHz": 0.435, "highest_NQR_line_MHz": 0.09}, "Np": {"Vzz_1e21_V_per_m2": null}, "S1": {"Vzz_1e21_V_per_m2": 1.68, "asymmetry": 0.28, "Vzz_axis": "at 15° to its shortest bond (to Np)", "isotope": "33S", "quadrupole_coupling_size_MHz": 2.82, "highest_NQR_line_MHz": 1.43}, "S2": {"Vzz_1e21_V_per_m2": -1.87, "asymmetry": 0.69, "Vzz_axis": "at 81° to its shortest bond (to Np)", "isotope": "33S", "quadrupole_coupling_size_MHz": 3.14, "highest_NQR_line_MHz": 1.69}, "S3": {"Vzz_1e21_V_per_m2": -2.18, "asymmetry": 0.62, "Vzz_axis": "at 83° to its shortest bond (to Np)", "isotope": "33S", "quadrupole_coupling_size_MHz": 3.66, "highest_NQR_line_MHz": 1.94}}}, "structure": {"cell": {"a": 7.12, "b": 7.409, "c": 12.477, "beta": 124.84}, "sites": [["Ba", "4e", 0.2658, 0.0636, 0.7492], ["Ca", "2a", 0, 0, 0], ["Np", "2d", 0.5, 0, 0.5], ["S", "4e", 0.1781, 0.0166, 0.2608], ["S", "4e", 0.2527, 0.69, 0.0418], ["S", "4e", 0.3561, 0.2136, 0.0436]], "relaxed_in": "r²SCAN+rVV10", "starting_structure": "a calculated one from the Alexandria database"}, "ground_state": {"method": "r²SCAN+rVV10", "program": "dft", "energy_above_hull_meV_per_atom": 84, "magnetic_order": "antiferromagnetic"}, "notes_on_the_results": {"notes": ["In 10²¹ V/m², Vzz comes out as +2.96 (asymmetry 0.35) at Np. That isn't given as a value, since the f shell may be partly filled, and this calculation can't be relied on for which of its orbitals are filled.", "By Löwdin's projections, S1's p orbital along the axis of Vzz holds 1.45 electrons, and the two across it 1.57 each on average; S2's p orbital along the axis of Vzz holds 1.58 electrons, and the two across it 1.51 each on average; S3's p orbital along the axis of Vzz holds 1.60 electrons, and the two across it 1.51 each on average. These counts move charge from anions to cations, so they compare only between sites with like neighbours, and to about 0.03 electron. In our tests an imbalance of under 0.2 electron followed the gradient poorly."]}, "run_times": {"this_property": ["r²SCAN+rVV10 single point with electric field gradients (40 atoms, 36 k-points, spin-polarised): 2.4 min on 16 vCPUs (Intel Xeon).", "r²SCAN+rVV10 single point (40 atoms, 36 k-points, spin-polarised): 83 s on 16 vCPUs (Intel Xeon).", "Together these used 60 vCPU-minutes."]}}